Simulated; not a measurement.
{"title": "Ir dissolved in TiSi₂", "series": ["Guests in TiSi₂, between the sites", "Guests in TiSi₂, on the Si site", "Guests in TiSi₂, on the Ti site", "Ir in silicides, between the sites", "Ir in silicides, on a metal's site", "Ir in silicides, on a non-metal's site"], "method": "Plane-wave PAW DFT in our DFT code, in a neutral periodic cell of the ideal crystal, of fixed size, at 0 K, with no zero-point energy or spin–orbit coupling. The learned potential PET-OMat-S 1.0 proposed starting structures, and gives none of the values. r²SCAN relaxed them with quicker settings: a 2×2×2 k-mesh, a smearing of 0.2 eV, coarser grids, larger cores for a host's late metals, and plane waves that fade out around 390 eV. r²SCAN's energies are single points at those structures, on a 6×6×5 mesh (interpolated from a coarser one) with that cutoff at 570 eV and a search for lower electronic and magnetic states, and are extrapolated from a smearing of 0.1 eV to none. PBEsol, RPBE and optB86b-vdW gave single points on the coarse mesh, with spin only where r²SCAN has moments and with those structures stretched to each one's own lattice, and take r²SCAN's correction for the mesh.", "definitions": "A solution energy is that of putting one guest atom in the crystal, and is positive where that costs energy. The guest comes from face-centred cubic Ir. A removed host atom goes to a reservoir at either of two limits. Each is where the host meets that pure element (hexagonal close-packed Ti; diamond-cubic Si) or, if that comes first, where the other element's vacancies cost nothing. Each method has its own limits, which are named as in r²SCAN. These are outer bounds, which ignore antisites, the host's other compounds and any that the guest would form. A relaxation volume is by how much the defect would swell the crystal at a fixed shape (which the bulk modulus also assumes), from the cell's pressure. The strain energy is roughly what that swelling would take off the solution energy, and hasn't been taken off. A route's highest saddle includes the making of any vacancy, and so is its activation energy in equilibrium, along its easiest direction. Routes and sites that aren't listed aren't compared, and may be lower.", "known_errors": "These solution energies haven't been checked against measurements. Interstitials' barriers in compounds haven't been checked against measurements. In compounds, activation energies were on average 51% off the measured ones, and 9 of 10 were too high. That misses our mark for the values. In tests, a final mesh 1.6 times as dense moved 9 solution energies by 0.03 eV on average (0.9% of their size, and 0.06 eV at most). Cells of twice the size moved 15 solution energies by 0.05 eV on average (1.4% of their size, and 0.19 eV at most). VASP in our DFT code's place moved 9 solution energies by 0.01 eV on average (0.3% of their size, and 0.03 eV at most).", "doubts": ["Some of these results are doubtful; see the notes after them."], "host": {"name": "TiSi₂", "structure": "the C54 phase", "space_group": "Fddd (70)", "r²SCAN lattice constants, Å": [4.779, 8.227, 8.523], "r²SCAN bulk modulus, GPa": 151, "supercell": "96 sites, at least 11.85 Å from their images", "formation energy, eV per atom": {"r²SCAN": -0.53, "PBEsol": -0.67, "RPBE": -0.52, "optB86b-vdW": -0.55}, "r²SCAN mean Bader charges, e": {"Ti": 1.25, "Si": -0.62}, "r²SCAN chemical potentials, in eV from the pure elements'": {"Ti-rich": {"Ti": 0.0, "Si": -0.79}, "Si-rich": {"Ti": -1.59, "Si": 0.0}}}, "sites": {"on the Ti site": {"solution energy, eV": {"against pure Ti": {"r²SCAN": 0.72, "PBEsol": 0.7, "RPBE": 0.68, "optB86b-vdW": 0.75}, "Ti-rich": {"r²SCAN": 0.72, "PBEsol": 0.7, "RPBE": 0.68, "optB86b-vdW": 0.75}, "Si-rich": {"r²SCAN": -0.87, "PBEsol": -1.31, "RPBE": -0.87, "optB86b-vdW": -0.9}}, "agreement": "r²SCAN, PBEsol, RPBE and optB86b-vdW put its value against pure Ti from 0.68 to 0.75 eV, a spread of 10% of r²SCAN's value.", "in r²SCAN": {"guest's nearest atoms' distances, Å": {"Si": [2.54, 2.54, 2.54, 2.54, 2.82, 2.82, 2.82, 2.82, 2.86, 2.86], "Ti": [3.2, 3.2, 3.2, 3.2]}, "guest's Bader charge, e": -1.3, "guest's Bader volume, Å³": 20.5, "guest's moment, μB": 0.0, "relaxation volume, Å³": -4.9, "those distances in the perfect crystal, Å": {"Si": [2.55, 2.55, 2.55, 2.55, 2.74, 2.74, 2.74, 2.74, 2.78, 2.78], "Ti": [3.19, 3.19, 3.19, 3.19]}, "guest's distance from the site, Å": 0.0, "largest move of a host atom, Å": 0.09, "strain energy of the fixed cell, eV": 0.01, "atoms around the guest (x y z from it, Å)": "Si 1.21 0.78 -2.10; Si -1.21 -0.78 -2.10; Si -1.21 0.78 2.10; Si 1.21 -0.78 2.10; Si -2.45 1.39 -0.03; Si -2.45 -1.39 0.03; Si 2.45 1.39 0.03; Si 2.45 -1.39 -0.03; Si 0.00 2.86 0.00; Si 0.00 -2.86 0.00; Ti -1.19 2.07 -2.13; Ti 1.19 -2.07 -2.13; Ti 1.19 2.07 2.13; Ti -1.19 -2.07 2.13"}}, "on the Si site": {"solution energy, eV": {"against pure Si": {"r²SCAN": 0.88, "PBEsol": 1.16, "RPBE": 0.84, "optB86b-vdW": 0.93}, "Ti-rich": {"r²SCAN": 0.09, "PBEsol": 0.16, "RPBE": 0.07, "optB86b-vdW": 0.11}, "Si-rich": {"r²SCAN": 0.88, "PBEsol": 1.16, "RPBE": 0.84, "optB86b-vdW": 0.93}}, "agreement": "r²SCAN, PBEsol, RPBE and optB86b-vdW put its value against pure Si from 0.84 to 1.16 eV, a spread of 36% of r²SCAN's value.", "in r²SCAN": {"guest's nearest atoms' distances, Å": {"Si": [2.52, 2.52, 2.63, 2.72, 2.72, 3.19, 3.19, 3.22, 3.23], "Ti": [2.59, 2.6, 2.73, 2.74, 2.74]}, "guest's Bader charge, e": -1.49, "guest's Bader volume, Å³": 20.0, "guest's moment, μB": 0.0, "relaxation volume, Å³": 3.9, "those distances in the perfect crystal, Å": {"Si": [2.52, 2.52, 2.67, 2.79, 2.79, 3.19, 3.19, 3.19, 3.19], "Ti": [2.55, 2.55, 2.74, 2.74, 2.78]}, "guest's distance from the site, Å": 0.04, "largest move of a host atom, Å": 0.08, "strain energy of the fixed cell, eV": 0.01, "atoms around the guest (x y z from it, Å)": "Si 1.15 0.66 -2.15; Si -1.15 0.66 2.15; Ti -1.21 -0.69 -2.19; Ti 1.21 -0.69 2.19; Si 0.00 2.63 0.00; Si -2.34 -1.38 0.02; Si 2.34 -1.38 -0.02; Ti -2.37 1.36 0.00; Ti 2.37 1.36 0.00; Ti 0.00 -2.74 0.00; Si 1.20 -2.03 -2.15; Si -1.20 -2.03 2.15; Si -1.18 2.09 -2.15; Si 1.18 2.09 2.15"}}, "added, as an interstitial": {"solution energy, eV": {"r²SCAN": 1.48, "PBEsol": 2.0, "RPBE": 1.56, "optB86b-vdW": 1.69}, "agreement": "r²SCAN, PBEsol, RPBE and optB86b-vdW put it from 1.48 to 2.00 eV, a spread of 35% of r²SCAN's value.", "in r²SCAN": {"form": "The guest lies off the sites, 1.55 Å from the nearest. Empty or shared sites: Si (1.5 Å from the guest), Si (1.6 Å from the guest). An atom of Si lies off the sites, 2.22 Å from the guest. An atom of Si lies off the sites, 2.22 Å from the guest.", "guest's nearest atoms' distances, Å": {"Si": [2.22, 2.22, 2.28, 2.28], "Ti": [2.62, 2.62, 2.79, 2.79, 2.85]}, "guest's Bader charge, e": -3.13, "guest's Bader volume, Å³": 24.0, "guest's moment, μB": 0.0, "relaxation volume, Å³": 27.4, "atoms around the guest (x y z from it, Å)": "Si -1.87 -0.44 1.12; Si 1.87 0.44 1.12; Si -0.11 1.59 -1.63; Si 0.11 -1.59 -1.63; Ti 1.26 -2.19 0.69; Ti -1.26 2.19 0.69; Ti 2.39 0.01 -1.45; Ti -2.39 -0.01 -1.45; Ti 0.00 0.00 2.85", "strain energy of the fixed cell, eV": 0.26}}}, "compared": {"Ti-rich": {"lowest of these sites": {"r²SCAN": "Si site", "PBEsol": "Si site", "RPBE": "Si site", "optB86b-vdW": "Si site"}, "each route's highest saddle over the guest on its lowest site, eV": {"as an interstitial": {"r²SCAN": 2.62, "PBEsol": 2.93, "RPBE": 2.68, "optB86b-vdW": 2.73}, "by Ti vacancies": {"r²SCAN": 8.34, "PBEsol": 8.49, "RPBE": 7.8, "optB86b-vdW": 8.1}, "by Si vacancies": {"r²SCAN": 1.7, "PBEsol": 2.07, "RPBE": 1.68, "optB86b-vdW": 1.83}}, "lowest of these routes": {"r²SCAN": "by Si vacancies", "PBEsol": "by Si vacancies", "RPBE": "by Si vacancies", "optB86b-vdW": "by Si vacancies"}}, "Si-rich": {"lowest of these sites": {"r²SCAN": "Ti site", "PBEsol": "Ti site", "RPBE": "Ti site", "optB86b-vdW": "Ti site"}, "each route's highest saddle over the guest on its lowest site, eV": {"as an interstitial": {"r²SCAN": 3.58, "PBEsol": 4.4, "RPBE": 3.62, "optB86b-vdW": 3.74}, "by Ti vacancies": {"r²SCAN": 6.13, "PBEsol": 5.94, "RPBE": 5.64, "optB86b-vdW": 5.8}, "by Si vacancies": {"r²SCAN": 4.25, "PBEsol": 5.55, "RPBE": 4.17, "optB86b-vdW": 4.49}}, "lowest of these routes": {"r²SCAN": "as an interstitial", "PBEsol": "as an interstitial", "RPBE": "as an interstitial", "optB86b-vdW": "as an interstitial"}}}, "notes_on_the_results": {"doubts": ["The route by Ti vacancies has doubts, which its own record lists.", "The route by Si vacancies has doubts, which its own record lists."]}, "run_times": ["r²SCAN relaxation of the perfect supercell, in our DFT code (96 atoms): 31 s on 16 vCPUs (AMD EPYC).", "r²SCAN single points at the full cutoff, on the fine mesh with a search for lower electronic states, and on the coarse mesh, in our DFT code, 7 runs (96 to 97 atoms): 632 to 3,477 s each on 16 vCPUs (AMD EPYC, Intel Xeon).", "single points in PBEsol, RPBE, optB86b-vdW, in our DFT code, 4 runs (96 to 97 atoms): 108 to 349 s each on 8 vCPUs (AMD EPYC, Intel Xeon).", "relaxations of a reference crystal or molecule in each functional, in our DFT code, 8 runs (1 to 8 atoms): 8 to 185 s each on 8 vCPUs (AMD EPYC, Intel Xeon).", "a search for single sites' forms with the learned potential PET-OMat-S 1.0, which only proposes structures, 2 runs (96 atoms): 62 to 69 s each on 4 vCPUs (Intel Xeon).", "r²SCAN relaxations of one site, in our DFT code, 2 runs (96 atoms): 100 to 219 s each on 8 vCPUs (AMD EPYC, Intel Xeon).", "a search for forms and paths with the learned potential PET-OMat-S 1.0, which only proposes structures (97 atoms): 858 s on 8 vCPUs (AMD EPYC).", "a stretch of the search for the lowest path, which is many r²SCAN relaxations and elastic bands, in our DFT code (97 atoms): 2,763 s on 16 vCPUs (AMD EPYC)."]}